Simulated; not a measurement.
{"material": "TiCr₂ on β-Ga₂O₃(001)", "family": "contacts to zinc oxide and gallium oxide", "design": {"semiconductor": "beta-Ga2O3", "face": "(001)", "contact": "TiCr2"}, "name": "TiCr₂ on β-Ga₂O₃(001)", "semiconductor": "beta-Ga2O3", "semiconductor_face": "(001)", "contact": "TiCr2", "contact_structure": "relaxed from COD 1525361", "contact_space_group": "P6_3/mmc", "spin": "none, so any magnetic order is left out", "terminating_element": null, "segregated_element": null, "method": "Periodic cells of alternating semiconductor and contact, each with two interfaces and its own orientation of the contact, which takes the strain. The learned potential PET-MAD chose each cell's endings and arrangement. The DFT code then relaxed all but the semiconductor's middle in r²SCAN (PAW, 480 eV). A barrier joins r²SCAN's Fermi level to the bulk's HSE06 band edges through the electrostatic potential in that middle. It and the interface energy are means of the cell's two interfaces. The interface energy is against the bulk semiconductor and the strained contact, whose strain energy is the learned potential's, at the chemical potentials given, which are in the middle of any range that is left free, and against the pure element for any added atoms. That with no reservoir has each cell at the potentials that favour it least, of those that the two crystals allow. A relaxation has settled once its forces are under 0.12 eV/Å and the next step promises under 0.03 eV, or once they are under 0.35 eV/Å and two steps have gained under 0.03 eV.", "check_against_measurements": {"summary": "This method failed its comparison with measurements on such contacts. Against published electron barriers of 28 contacts on ZnO and β-Ga₂O₃, it was 0.57 eV off (root mean square), and 0.28 eV too low on average. The difference between two contacts was 0.75 eV off, which is worse than the 0.25 eV of predicting none, as it makes barriers vary with the metal far more than measured ones do. Compounds and interface energies are unchecked. That comparison came before the search was made to favour stoichiometric faces, and a rerun of most of its cases was still worse than predicting none. The calculated gaps of ZnO and β-Ga₂O₃ are only 2.50 and 4.19 eV, against a measured 3.35 (as quoted in Allen's thesis, University of Canterbury, 2008) and 4.88 (as quoted by Mock et al., Physical Review B 96, 245205, 2017), so hole barriers are probably too low. So these values are this method's, and aren't known to be a real contact's.", "properties": {}}, "notes": ["every interface is clean and at 0 K; the search lets the outer 3 to 4 Å of each crystal mix, which for a reactive metal can take up most or all of the contact, as that may be only 11 Å thick", "the search is short and can miss the lowest arrangement, and the barriers have no image lowering or band bending", "the k-mesh is shifted to leave out the zone's centre, so states at a band's very edge aren't sampled; a negative barrier means that the Fermi level lies in the band, and its size is rough", "in choosing the cells, any more or less O than a stoichiometric face has was priced at whichever end of the semiconductor's range of chemical potentials favours it least"], "caution": "Some of these results are doubtful; see the notes after them.", "electron_barrier_eV": 0.06, "hole_barrier_eV": 4.12, "hse06_band_gap_eV": 4.19, "interface_energy_J_per_m2": -1.56, "interface_energy_with_no_reservoir_J_per_m2": 0.06, "values_are": "means over the cells", "cells_without_a_result": 0, "barrier_standard_error_eV": 0.27, "barrier_standard_error_is": "from the 0.27 eV by which such a contact's cells usually scatter", "chemical_potentials_against_the_elements_eV": {"Ga": -2.61, "O": -1.74, "Ti": -0.12, "Cr": -0.06}, "cells": [{"contact_face": "(10-10)", "contact_strains_percent": [1.6, -3.0], "area_angstrom2": 74.5, "formula": "Cr52Ga64O104Ti36", "electron_barrier_eV": 0.06, "hole_barrier_eV": 4.12, "interface_energy_J_per_m2": -1.56, "k_mesh": [4, 4, 1], "largest_force_eV_per_angstrom": 0.102, "relaxation_settled": true, "thickest_mixed_layer_angstrom": 0.8, "contact_atoms": 88, "contact_atoms_over_3.6_angstrom_from_the_semiconductors": 52, "structure_from_the_learned_potential": {"lattice_angstrom": [[4.557, 6.128, 0.0], [-7.596, 6.128, 0.0], [-1.59, 1.661, 39.674]], "species": ["Cr", "Cr", "Cr", "Cr", "Cr", "Cr", "Cr", "Cr", "Ti", "Ti", "Ti", "Cr", "Cr", "Ti", "Ti", "Cr", "Ti", "Ti", "Cr", "O", "O", "Ti", "O", "O", "Ti", "Ga", "Ti", "O", "O", "O", "O", "Ga", "O", "O", "Ga", "O", "Ga", "O", "Ga", "Ga", "Ga", "Ga", "O", "O", "O", "O", "O", "O", "O", "O", "Ga", "Ga", "Ga", "Ga", "O", "O", "O", "O", "Ga", "Ga", "Ga", "Ga", "O", "O", "O", "O", "O", "O", "O", "O", "Ga", "Ga", "Ga", "Ga", "O", "O", "O", "O", "Ga", "Ga", "Ga", "Ga", "O", "O", "O", "O", "O", "O", "O", "O", "Ga", "Ga", "Ga", "Ga", "O", "O", "O", "O", "Ga", "Ga", "Ga", "Ga", "O", "O", "O", "O", "O", "O", "O", "O", "Ga", "Ga", "Ga", "Ga", "O", "O", "O", "O", "Ga", "Ga", "Ga", "Ga", "O", "O", "O", "O", "O", "O", "O", "O", "Ga", "Ga", "Ga", "Ga", "O", "O", "O", "O", "Ga", "Ga", "Ga", "Ga", "O", "O", "O", "O", "O", "O", "O", "O", "Ga", "Ga", "Ga", "Ga", "O", "O", "O", "O", "Ga", "Ga", "Ga", "Ga", "O", "O", "O", "O", "O", "O", "O", "O", "Ga", "Ga", "Ga", "O", "Ga", "Ga", "O", "Ga", "O", "Ga", "O", "O", "O", "O", "O", "Ga", "Ti", "O", "O", "Ti", "O", "O", "Cr", "Ti", "Ti", "Cr", "Ti", "Ti", "Cr", "Ti", "Cr", "Ti", "Ti", "Ti", "Cr", "Cr", "Cr", "Cr", "Cr", "Cr", "Cr", "Cr", "Cr", "Cr", "Cr", "Cr", "Ti", "Ti", "Ti", "Ti", "Cr", "Cr", "Cr", "Cr", "Ti", "Ti", "Ti", "Ti", "Cr", "Cr", "Cr", "Cr", "Cr", "Cr", "Cr", "Cr", "Cr", "Cr", "Cr", "Cr", "Ti", "Ti", "Ti", "Ti", "Cr", "Cr", "Cr", "Cr", "Ti", "Ti", "Ti", "Ti", "Cr", "Cr", "Cr", "Cr"], "cartesian_positions_angstrom": [[-5.094, 8.434, -15.582], [-2.821, 11.476, -15.539], [-1.356, 5.361, -15.522], [0.973, 8.482, -15.484], [2.673, 4.619, -14.949], [0.746, 6.123, -14.893], [-1.102, 7.702, -14.733], [-2.973, 9.179, -14.738], [0.294, 3.462, -14.432], [3.086, 7.23, -14.393], [-3.436, 6.572, -14.084], [-6.326, 6.943, -14.149], [-2.366, 3.798, -14.058], [-5.213, 4.208, -13.992], [-4.992, 8.968, -12.899], [1.673, 5.346, -12.761], [-0.926, 5.647, -12.69], [-3.288, 11.174, -12.657], [-1.884, 8.344, -12.465], [2.722, 7.02, -12.483], [0.682, 3.619, -12.5], [0.859, 7.893, -12.388], [-2.662, 6.547, -12.228], [-0.292, 9.498, -12.157], [-0.103, 1.847, -12.131], [-5.519, 6.463, -11.907], [-3.584, 4.795, -11.833], [-1.811, 4.003, -11.786], [2.746, 4.338, -11.447], [0.484, 6.147, -11.237], [-7.467, 6.27, -11.086], [-2.871, 9.492, -10.392], [-1.58, 8.07, -10.345], [1.67, 8.223, -10.292], [1.76, 3.395, -10.096], [0.09, 2.478, -10.066], [-1.59, 3.33, -10.028], [-4.383, 8.467, -9.766], [-4.547, 6.506, -9.519], [1.388, 6.58, -9.524], [0.019, 0.433, -9.289], [-1.559, 6.69, -9.24], [-1.491, 4.78, -8.916], [1.533, 4.754, -8.854], [-2.997, 10.769, -8.862], [-4.513, 4.713, -8.776], [3.028, 6.768, -8.223], [-6.069, 6.799, -8.2], [0.017, 6.757, -8.15], [-3.062, 6.753, -8.103], [-1.465, 10.885, -7.511], [-3.122, 4.827, -7.423], [3.075, 4.817, -7.413], [0.01, 4.825, -7.379], [-3.001, 2.896, -7.273], [-1.522, 8.979, -7.265], [0.001, 2.904, -7.25], [-4.585, 9.069, -7.104], [-1.511, 1.946, -6.798], [-6.081, 8.066, -6.79], [0.026, 8.129, -6.804], [-3.062, 8.108, -6.78], [-2.999, 11.313, -6.311], [-4.591, 5.187, -6.255], [1.532, 5.217, -6.289], [-1.54, 5.152, -6.311], [0.008, 7.617, -5.07], [-1.517, 1.474, -5.061], [-3.037, 7.601, -5.046], [-6.089, 7.603, -5.049], [-3.038, 10.878, -4.484], [-4.557, 4.751, -4.484], [1.519, 4.751, -4.484], [-1.519, 4.751, -4.484], [0.0, 3.757, -4.196], [-4.557, 9.885, -4.196], [-3.038, 3.757, -4.196], [-1.519, 9.885, -4.196], [0.0, 1.848, -3.866], [-4.557, 7.976, -3.866], [1.519, 7.976, -3.866], [-1.519, 7.976, -3.866], [-3.038, 12.213, -3.178], [-4.557, 6.085, -3.178], [1.519, 6.085, -3.178], [-1.519, 6.085, -3.178], [0.0, 8.141, -2.462], [-1.519, 2.013, -2.462], [-3.038, 8.141, -2.462], [-6.076, 8.141, -2.462], [0.0, 6.251, -1.775], [3.038, 6.251, -1.775], [-3.038, 6.251, -1.775], [-6.076, 6.251, -1.775], [0.0, 4.341, -1.445], [3.038, 4.341, -1.445], [-3.038, 4.341, -1.445], [-1.519, 10.469, -1.445], [0.0, 9.476, -1.156], [-1.519, 3.348, -1.156], [-3.038, 9.476, -1.156], [1.519, 3.348, -1.156], [0.0, 0.476, -0.616], [-4.557, 6.604, -0.616], [1.519, 6.604, -0.616], [-1.519, 6.604, -0.616], [0.0, 9.008, 0.616], [-1.519, 2.88, 0.616], [-3.038, 9.008, 0.616], [1.519, 2.88, 0.616], [0.0, 0.008, 1.156], [-4.557, 6.136, 1.156], [1.519, 6.136, 1.156], [-1.519, 6.136, 1.156], [0.0, 5.143, 1.445], [3.038, 5.143, 1.445], [-3.038, 5.143, 1.445], [-6.076, 5.143, 1.445], [0.0, 3.233, 1.775], [-4.557, 9.361, 1.775], [-3.038, 3.233, 1.775], [-1.519, 9.361, 1.775], [0.0, 1.343, 2.462], [-4.557, 7.471, 2.462], [1.519, 7.471, 2.462], [-1.519, 7.471, 2.462], [0.0, 9.527, 3.178], [-1.519, 3.399, 3.178], [-3.038, 9.527, 3.178], [1.519, 3.399, 3.178], [0.0, 7.636, 3.866], [-1.519, 1.509, 3.866], [-3.038, 7.636, 3.866], [-6.076, 7.636, 3.866], [0.0, 5.727, 4.196], [3.038, 5.727, 4.196], [-3.038, 5.727, 4.196], [-6.076, 5.727, 4.196], [-4.557, 4.734, 4.484], [-1.519, 4.734, 4.484], [-3.038, 10.861, 4.484], [1.519, 4.734, 4.484], [0.0, 1.853, 5.051], [-4.557, 8.004, 5.039], [1.515, 7.994, 5.082], [-1.517, 8.009, 5.06], [-4.557, 4.241, 6.285], [-1.521, 4.306, 6.302], [-3.037, 10.454, 6.276], [1.52, 4.227, 6.243], [-1.533, 7.514, 6.802], [1.512, 7.484, 6.825], [-0.002, 1.399, 6.807], [-4.543, 7.602, 6.803], [-3.052, 6.538, 7.127], [3.037, 6.542, 7.212], [-0.028, 6.551, 7.242], [-6.044, 6.605, 7.243], [-1.536, 10.812, 7.364], [-3.038, 4.653, 7.395], [0.055, 4.558, 7.421], [2.994, 4.598, 7.429], [-0.128, 2.727, 8.084], [-4.406, 8.91, 8.087], [-1.555, 8.872, 8.188], [-3.046, 2.671, 8.298], [1.503, 4.836, 8.733], [-4.578, 4.806, 8.808], [-2.998, 11.016, 8.828], [-1.596, 4.706, 8.952], [-0.067, 9.03, 9.334], [-1.339, 2.85, 9.468], [-3.176, 9.076, 9.481], [-3.049, 7.096, 9.786], [-4.672, 6.284, 9.912], [1.461, 6.061, 9.998], [-0.081, 7.103, 10.057], [0.031, 0.106, 10.036], [2.967, 7.156, 10.145], [-1.631, 6.032, 10.172], [-6.144, 7.299, 10.217], [-0.396, 9.39, 11.14], [-0.872, 3.239, 11.312], [-4.532, 5.933, 11.749], [1.399, 5.326, 11.742], [-2.423, 9.1, 11.926], [3.115, 4.471, 11.988], [-3.088, 12.064, 12.04], [-1.439, 5.827, 12.086], [-0.271, 7.601, 12.145], [-5.218, 8.847, 12.274], [1.56, 8.32, 12.451], [-6.066, 7.151, 12.571], [0.574, 3.562, 12.659], [-1.213, 1.362, 12.679], [-2.133, 3.948, 12.735], [-4.789, 4.355, 12.848], [-3.126, 6.604, 12.955], [1.955, 5.519, 14.067], [-2.776, 11.257, 14.076], [-1.692, 8.544, 14.159], [-4.546, 8.928, 14.202], [-0.751, 5.874, 14.304], [1.028, 8.245, 14.387], [0.686, 1.657, 14.769], [-1.184, 3.255, 14.821], [-5.041, 6.319, 14.879], [-3.089, 4.746, 14.934], [3.161, 7.005, 15.512], [0.914, 3.982, 15.528], [-0.63, 10.117, 15.599], [-2.906, 7.057, 15.622], [3.011, 4.719, 16.299], [-0.794, 7.788, 16.372], [-2.739, 9.371, 16.305], [1.086, 6.282, 16.334], [-6.812, 5.878, 16.956], [-2.977, 2.825, 17.053], [-5.089, 8.204, 16.993], [-1.27, 5.129, 17.032], [-0.232, 2.436, 16.988], [-4.044, 5.512, 17.059], [-3.662, 10.106, 18.406], [0.144, 7.038, 18.405], [1.188, 4.33, 18.421], [-2.633, 7.415, 18.437], [2.92, 6.662, 18.414], [-0.91, 9.746, 18.437], [-1.154, 3.181, 19.11], [-4.982, 6.261, 19.122], [0.694, 1.691, 19.104], [-3.109, 4.763, 19.132], [1.277, 8.564, 19.832], [-2.52, 11.636, 19.853], [-0.997, 5.508, 19.831], [-4.801, 8.568, 19.856], [1.116, 6.247, 20.542], [-2.697, 9.327, 20.603], [2.982, 4.754, 20.591], [-0.845, 7.834, 20.564], [-1.083, 1.255, 21.25], [-4.922, 4.353, 21.267], [0.647, 3.593, 21.251], [-3.195, 6.686, 21.269], [-2.14, 3.969, 21.258], [-5.94, 7.04, 21.311], [2.06, 5.497, 22.655], [-1.77, 8.586, 22.69], [-0.725, 5.887, 22.591], [-4.51, 8.944, 22.741], [0.984, 8.181, 22.597], [-2.788, 11.264, 22.768], [-3.111, 4.717, 23.299], [0.737, 1.642, 23.42], [-1.209, 3.201, 23.281], [-5.019, 6.3, 23.425]]}, "structure_relaxed_in_r2scan": {"lattice_angstrom": [[4.557, 6.128, 0.0], [-7.596, 6.128, 0.0], [-1.647, 1.603, 39.651]], "species": ["Cr", "Cr", "Cr", "Cr", "Cr", "Cr", "Cr", "Cr", "Ti", "Ti", "Ti", "Cr", "Cr", "Ti", "Ti", "Cr", "Ti", "Ti", "Cr", "O", "O", "Ti", "O", "O", "Ti", "Ga", "Ti", "O", "O", "O", "O", "Ga", "O", "O", "Ga", "O", "Ga", "O", "Ga", "Ga", "Ga", "Ga", "O", "O", "O", "O", "O", "O", "O", "O", "Ga", "Ga", "Ga", "Ga", "O", "O", "O", "O", "Ga", "Ga", "Ga", "Ga", "O", "O", "O", "O", "O", "O", "O", "O", "Ga", "Ga", "Ga", "Ga", "O", "O", "O", "O", "Ga", "Ga", "Ga", "Ga", "O", "O", "O", "O", "O", "O", "O", "O", "Ga", "Ga", "Ga", "Ga", "O", "O", "O", "O", "Ga", "Ga", "Ga", "Ga", "O", "O", "O", "O", "O", "O", "O", "O", "Ga", "Ga", "Ga", "Ga", "O", "O", "O", "O", "Ga", "Ga", "Ga", "Ga", "O", "O", "O", "O", "O", "O", "O", "O", "Ga", "Ga", "Ga", "Ga", "O", "O", "O", "O", "Ga", "Ga", "Ga", "Ga", "O", "O", "O", "O", "O", "O", "O", "O", "Ga", "Ga", "Ga", "Ga", "O", "O", "O", "O", "Ga", "Ga", "Ga", "Ga", "O", "O", "O", "O", "O", "O", "O", "O", "Ga", "Ga", "Ga", "O", "Ga", "Ga", "O", "Ga", "O", "Ga", "O", "O", "O", "O", "O", "Ga", "Ti", "O", "O", "Ti", "O", "O", "Cr", "Ti", "Ti", "Cr", "Ti", "Ti", "Cr", "Ti", "Cr", "Ti", "Ti", "Ti", "Cr", "Cr", "Cr", "Cr", "Cr", "Cr", "Cr", "Cr", "Cr", "Cr", "Cr", "Cr", "Ti", "Ti", "Ti", "Ti", "Cr", "Cr", "Cr", "Cr", "Ti", "Ti", "Ti", "Ti", "Cr", "Cr", "Cr", "Cr", "Cr", "Cr", "Cr", "Cr", "Cr", "Cr", "Cr", "Cr", "Ti", "Ti", "Ti", "Ti", "Cr", "Cr", "Cr", "Cr", "Ti", "Ti", "Ti", "Ti", "Cr", "Cr", "Cr", "Cr"], "cartesian_positions_angstrom": [[-4.994, 8.553, -15.548], [-2.747, 11.58, -15.494], [-1.259, 5.449, -15.483], [1.059, 8.59, -15.422], [2.727, 4.729, -14.888], [0.811, 6.239, -14.834], [-1.021, 7.801, -14.677], [-2.875, 9.316, -14.714], [0.372, 3.543, -14.375], [3.154, 7.329, -14.341], [-3.33, 6.671, -14.095], [-6.273, 7.025, -14.134], [-2.28, 3.903, -14.045], [-5.095, 4.294, -13.923], [-4.92, 9.076, -12.899], [1.742, 5.443, -12.738], [-0.874, 5.691, -12.652], [-3.241, 11.226, -12.612], [-1.711, 8.449, -12.438], [2.778, 7.121, -12.426], [0.725, 3.738, -12.43], [0.929, 8.021, -12.289], [-2.644, 6.76, -12.263], [-0.115, 9.678, -12.094], [-0.075, 1.947, -12.086], [-5.501, 6.536, -11.915], [-3.436, 5.087, -11.653], [-1.844, 3.941, -11.89], [2.804, 4.447, -11.435], [0.522, 6.214, -11.243], [-7.387, 6.342, -11.042], [-2.792, 9.501, -10.346], [-1.475, 8.151, -10.305], [1.675, 8.246, -10.251], [1.788, 3.443, -10.132], [0.098, 2.54, -10.046], [-1.6, 3.374, -10.032], [-4.371, 8.5, -9.773], [-4.489, 6.512, -9.506], [1.279, 6.633, -9.471], [0.022, 0.476, -9.253], [-1.902, 6.462, -9.685], [-1.474, 4.609, -8.715], [1.565, 4.784, -8.867], [-2.992, 10.804, -8.826], [-4.547, 4.717, -8.719], [3.041, 6.797, -8.181], [-6.061, 6.827, -8.179], [-0.032, 6.72, -8.132], [-3.03, 6.743, -8.055], [-1.46, 10.91, -7.478], [-3.104, 4.841, -7.415], [3.07, 4.831, -7.426], [-0.022, 4.864, -7.392], [-3.043, 2.901, -7.157], [-1.525, 9.036, -7.125], [0.017, 2.924, -7.138], [-4.559, 9.084, -7.058], [-1.518, 1.978, -6.788], [-6.06, 8.087, -6.783], [-0.013, 8.062, -6.838], [-3.041, 8.082, -6.791], [-3.012, 11.347, -6.28], [-4.582, 5.245, -6.22], [1.533, 5.206, -6.275], [-1.54, 5.192, -6.248], [0.003, 7.625, -5.043], [-1.516, 1.491, -5.032], [-3.041, 7.63, -5.015], [-6.081, 7.625, -5.022], [-3.038, 10.878, -4.484], [-4.557, 4.751, -4.484], [1.519, 4.751, -4.484], [-1.519, 4.751, -4.484], [0.0, 3.757, -4.196], [-4.557, 9.885, -4.196], [-3.038, 3.757, -4.196], [-1.519, 9.885, -4.196], [0.0, 1.848, -3.866], [-4.557, 7.976, -3.866], [1.519, 7.976, -3.866], [-1.519, 7.976, -3.866], [-3.038, 12.213, -3.178], [-4.557, 6.085, -3.178], [1.519, 6.085, -3.178], [-1.519, 6.085, -3.178], [0.0, 8.141, -2.462], [-1.519, 2.013, -2.462], [-3.038, 8.141, -2.462], [-6.076, 8.141, -2.462], [0.0, 6.251, -1.775], [3.038, 6.251, -1.775], [-3.038, 6.251, -1.775], [-6.076, 6.251, -1.775], [0.0, 4.341, -1.445], [3.038, 4.341, -1.445], [-3.038, 4.341, -1.445], [-1.519, 10.469, -1.445], [0.0, 9.476, -1.156], [-1.519, 3.348, -1.156], [-3.038, 9.476, -1.156], [1.519, 3.348, -1.156], [0.0, 0.476, -0.616], [-4.557, 6.604, -0.616], [1.519, 6.604, -0.616], [-1.519, 6.604, -0.616], [0.0, 9.008, 0.616], [-1.519, 2.88, 0.616], [-3.038, 9.008, 0.616], [1.519, 2.88, 0.616], [0.0, 0.008, 1.156], [-4.557, 6.136, 1.156], [1.519, 6.136, 1.156], [-1.519, 6.136, 1.156], [0.0, 5.143, 1.445], [3.038, 5.143, 1.445], [-3.038, 5.143, 1.445], [-6.076, 5.143, 1.445], [0.0, 3.233, 1.775], [-4.557, 9.361, 1.775], [-3.038, 3.233, 1.775], [-1.519, 9.361, 1.775], [0.0, 1.343, 2.462], [-4.557, 7.471, 2.462], [1.519, 7.471, 2.462], [-1.519, 7.471, 2.462], [0.0, 9.527, 3.178], [-1.519, 3.399, 3.178], [-3.038, 9.527, 3.178], [1.519, 3.399, 3.178], [0.0, 7.636, 3.866], [-1.519, 1.509, 3.866], [-3.038, 7.636, 3.866], [-6.076, 7.636, 3.866], [0.0, 5.727, 4.196], [3.038, 5.727, 4.196], [-3.038, 5.727, 4.196], [-6.076, 5.727, 4.196], [-4.557, 4.734, 4.484], [-1.519, 4.734, 4.484], [-3.038, 10.861, 4.484], [1.519, 4.734, 4.484], [-0.004, 1.843, 5.035], [-4.551, 7.966, 5.024], [1.514, 7.97, 5.047], [-1.521, 7.972, 5.036], [-4.582, 4.246, 6.256], [-1.528, 4.314, 6.285], [-3.037, 10.357, 6.218], [1.537, 4.196, 6.215], [-1.548, 7.47, 6.794], [1.517, 7.469, 6.82], [-0.007, 1.405, 6.828], [-4.544, 7.555, 6.811], [-3.056, 6.489, 7.128], [3.045, 6.516, 7.135], [-0.028, 6.514, 7.141], [-6.062, 6.574, 7.135], [-1.553, 10.789, 7.36], [-3.057, 4.583, 7.428], [0.069, 4.562, 7.399], [3.008, 4.556, 7.439], [-0.121, 2.761, 8.062], [-4.443, 8.849, 8.099], [-1.552, 8.759, 8.198], [-3.118, 2.701, 8.129], [1.478, 4.88, 8.686], [-4.618, 4.774, 8.807], [-2.982, 10.93, 8.671], [-1.625, 4.676, 9.005], [-0.024, 8.936, 9.293], [-1.129, 2.915, 9.604], [-3.16, 9.04, 9.458], [-3.152, 7.046, 9.918], [-4.82, 6.218, 9.981], [1.647, 5.961, 10.113], [-0.009, 7.002, 10.067], [-0.267, -0.157, 10.129], [2.878, 7.383, 10.161], [-1.629, 6.064, 10.172], [-6.394, 7.056, 10.194], [-0.388, 9.323, 11.069], [-0.766, 3.335, 11.442], [-4.683, 5.937, 11.851], [1.349, 5.434, 11.996], [-2.361, 9.088, 11.922], [3.155, 4.588, 12.038], [-2.974, 12.125, 12.398], [-1.419, 5.839, 12.119], [-0.148, 7.526, 12.144], [-5.21, 8.917, 12.299], [1.546, 8.49, 12.52], [-6.068, 7.215, 12.739], [0.63, 3.622, 12.804], [-1.173, 1.439, 12.836], [-2.09, 4.085, 12.824], [-4.557, 4.209, 12.784], [-3.134, 6.577, 12.93], [1.954, 5.578, 14.181], [-2.782, 11.354, 14.234], [-1.666, 8.598, 14.168], [-4.501, 8.969, 14.259], [-0.745, 5.934, 14.377], [1.057, 8.264, 14.469], [0.752, 1.727, 14.882], [-1.13, 3.287, 14.945], [-4.992, 6.33, 14.937], [-3.04, 4.781, 14.982], [3.19, 7.073, 15.613], [0.96, 4.061, 15.607], [-0.599, 10.154, 15.63], [-2.879, 7.1, 15.649], [3.048, 4.764, 16.35], [-0.786, 7.853, 16.405], [-2.694, 9.417, 16.349], [1.075, 6.344, 16.396], [-6.77, 5.94, 17.032], [-2.961, 2.87, 17.111], [-5.04, 8.268, 17.049], [-1.249, 5.196, 17.096], [-0.201, 2.5, 17.069], [-4.021, 5.566, 17.101], [-3.626, 10.161, 18.45], [0.174, 7.095, 18.467], [1.218, 4.389, 18.466], [-2.603, 7.47, 18.486], [2.944, 6.719, 18.46], [-0.876, 9.801, 18.484], [-1.135, 3.234, 19.167], [-4.953, 6.311, 19.172], [0.73, 1.747, 19.156], [-3.086, 4.816, 19.171], [1.306, 8.621, 19.882], [-2.486, 11.688, 19.894], [-0.975, 5.56, 19.877], [-4.766, 8.626, 19.896], [1.141, 6.296, 20.596], [-2.668, 9.378, 20.642], [3.017, 4.811, 20.621], [-0.809, 7.884, 20.615], [-1.062, 1.31, 21.294], [-4.893, 4.404, 21.323], [0.671, 3.644, 21.289], [-3.164, 6.737, 21.313], [-2.114, 4.018, 21.296], [-5.908, 7.092, 21.348], [2.088, 5.554, 22.678], [-1.731, 8.632, 22.732], [-0.702, 5.917, 22.637], [-4.476, 8.993, 22.761], [1.012, 8.24, 22.646], [-2.76, 11.313, 22.796], [-3.062, 4.752, 23.333], [0.761, 1.694, 23.436], [-1.172, 3.231, 23.338], [-5.011, 6.352, 23.447]]}}], "notes_on_the_results": {"notes": ["in cell 1 one or more of the contact's atoms have at least four O neighbours, as in their oxide, which the mixed layer's thickness can miss; the barrier is that of this reacted interface", "in cell 1 the two interfaces together hold much more O than the semiconductor's formula gives, as the search could add and remove atoms; a real contact with less O to draw on could have another barrier", "at electron barriers under 0.31 eV the Fermi level is inside r²SCAN's own conduction band, whose electrons may hold the barrier up", "a negative interface energy may mean that the two crystals gain by reacting, or may come from where a free chemical potential was put in its range. The barrier is that of the arrangements found, and another search could give a different one", "the search could add or remove atoms at the chemical potentials given, as if from a reservoir, and the interface energy includes what that gained; had the two crystals been their only source, with pure elements left over, the same cells would give 0.06 J/m², or less if those elements reacted in turn", "the valence edge is the highest level on the k-mesh, without spin–orbit coupling, so the gap and the hole barrier may be a little over this method's converged values"]}, "run_times": ["structure search with the learned potential PET-MAD (256 atoms): 1,397 s on 16 vCPUs (AMD EPYC).", "r²SCAN relaxation (256 atoms): 1,308 s on 16 vCPUs (AMD EPYC).", "r²SCAN single point (256 atoms): 632 s on 60 vCPUs (AMD EPYC)."]}